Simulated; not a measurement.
{"formula": "C10H10N4S", "space_group": "P-1", "property": "orbital make-up of the electronic states", "method": {"name": "r²SCAN+rVV10, with Löwdin's projections of the states", "program": "our DFT code", "known_error": "In our tests on 61 crystals, our DFT code and VASP agreed within 0.05 eV on a centre and 1 point on a share nine times in ten, but another choice of orbitals often changes a share by 10 to 60% of itself, and typically moves a centre by 0.1 eV, or by 0.3 for an early metal's d and 0.7 for a metal's p."}, "notes": ["Our DFT code projects the states on free atoms' orbitals, made orthogonal by Löwdin's method, and our own script averages over energy, so counts and shares are approximate.", "A shell's centre is the mean energy of the middle 80% of its filled states, over all its element's atoms, and its marks are the means around their 10% and 90% points. Its count includes its share of the bonds, so a formally empty shell has one too.", "What a shell has below the lowest energy that is counted, as in the 2s bands of N, O and F, is left out, so its count can be short.", "Energies are from the valence-band top, and states are counted down to −12 eV. A shell may have gaps between its marks, so its centre is a mean and needn't be a level. Weight in a distant band can pull a mark far out, and the centre too.", "The shares of the highest filled and the lowest empty state are means over any states that are degenerate with them. Those within 0.3 eV can differ, since a flatter band nearby can outweigh that state.", "The rest of the states lies in shells that aren't named, such as most elements' outer s, or in no orbital, as between the atoms.", "The remaining notes are on the crystal's structure and ground state.", "In a crystal of molecules, the gap in r²SCAN+rVV10 was typically 35 to 45% narrower than by G₀W₀ in our tests."], "structure": {"cell": {"a": 6.784, "b": 7.283, "c": 10.751, "alpha": 77.65, "beta": 87.13, "gamma": 70.26}, "sites": [["C", "2i", 0.0225, 0.2489, -0.0021], ["C", "2i", 0.0248, 0.5432, 0.2137], ["C", "2i", 0.0717, 0.8317, 0.8886], ["C", "2i", 0.0948, 0.8175, 0.4009], ["C", "2i", 0.109, 0.6215, 0.1031], ["C", "2i", 0.1909, 0.4067, 0.7753], ["C", "2i", 0.24, 0.2001, 0.9866], ["C", "2i", 0.2403, 0.9919, 0.6436], ["C", "2i", 0.3233, 0.7359, 0.387], ["C", "2i", 0.323, 0.278, 0.8758], ["H", "2i", 0.1254, 0.4412, 0.2919], ["H", "2i", 0.2417, 0.7868, 0.8865], ["H", "2i", 0.2538, 0.4709, 0.6887], ["H", "2i", 0.2777, 0.5807, 0.0939], ["H", "2i", 0.3262, 0.1343, 0.4659], ["H", "2i", 0.3414, 0.1037, 0.0662], ["H", "2i", 0.363, 0.6249, 0.3272], ["H", "2i", 0.3845, 0.8543, 0.3424], ["H", "2i", 0.3955, 0.6652, 0.4811], ["H", "2i", 0.4916, 0.2385, 0.8676], ["N", "2i", 0.0094, 0.2388, 0.5022], ["N", "2i", 0.0383, 0.0331, 0.6893], ["N", "2i", 0.0476, 0.0461, 0.2038], ["N", "2i", 0.2128, 0.1233, 0.5319], ["S", "2i", 0.4687, 0.8206, 0.704]], "relaxed_in": "r²SCAN+rVV10", "starting_structure": "a measured one from the Crystallography Open Database"}, "values": {"filled_shells": {"C 2p": {"electrons_per_atom": 2.7, "centre_eV": -5.13, "lower_mark_eV": -9.5, "upper_mark_eV": -1.5}, "H 1s": {"electrons_per_atom": 0.7, "centre_eV": -6.01, "lower_mark_eV": -9.8, "upper_mark_eV": -3.1}, "N 2p": {"electrons_per_atom": 3.1, "centre_eV": -5.32, "lower_mark_eV": -10.0, "upper_mark_eV": -1.3}, "S 3p": {"electrons_per_atom": 4.4, "centre_eV": -1.65, "lower_mark_eV": -5.3, "upper_mark_eV": -0.2}}, "shares_within_0.3_eV_of_the_valence_band_top_percent": {"S 3p": 49, "N 2p": 29, "C 2p": 20, "H 1s": 1, "the rest": 1}, "shares_within_0.3_eV_of_the_conduction_band_bottom_percent": {"C 2p": 69, "N 2p": 22, "S 3p": 5, "H 1s": 1, "the rest": 4}, "shares_of_the_highest_filled_state_percent": {"S 3p": 41, "N 2p": 31, "C 2p": 26, "H 1s": 1, "the rest": 1}, "shares_of_the_lowest_empty_state_percent": {"C 2p": 68, "N 2p": 22, "S 3p": 5, "H 1s": 1, "the rest": 4}}, "ground_state": {"method": "r²SCAN+rVV10", "program": "our DFT code", "energy_above_hull_meV_per_atom": 248, "magnetic_order": "none"}, "notes_on_the_results": {"notes": ["The remaining notes are on the crystal's structure and ground state.", "Its volume ends 7% smaller than in the measured structure from which it began. The calculation leaves out thermal and zero-point expansion."]}, "run_times": {"this_property": ["Our DFT code, r²SCAN+rVV10 single point with density of states (50 atoms, 48 k-points, 486-point k-mesh for the density of states): 1.8 min on 16 vCPUs (AMD EPYC)."]}}